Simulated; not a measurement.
{"formula": "MgAl2Si2", "space_group": "P-3m1", "property": "shifts of the vibrations at Γ with pressure", "method": {"name": "harmonic modes at Γ, from force constants by perturbation theory in r²SCAN, in cells with 2% less and more volume, with the shape and atoms relaxed", "program": "The DFT code, with our own scripts for the modes and their slopes", "known_error": "In our only test on a metal, Sb, the slope was nearly twice the measured one, while in 14 insulators without moments, half of 62 measured slopes, all under 10 cm⁻¹ per GPa, were met within 0.4."}, "notes": ["A Grüneisen parameter is −d ln ν/d ln V, and a slope is that times the frequency over the bulk modulus, both at zero pressure and 0 K.", "In our tests, two codes' Grüneisen parameters differed by up to 0.15 for lines above 170 cm⁻¹, and mostly by up to 0.4 for those from 90 to 150, and none under 90 was compared. For a line near 90 cm⁻¹ that pressure softens fast, they were −5.9 and −4.4.", "In our tests on 20 non-magnetic metals in r²SCAN, 1.5 times the k-points along each axis changed the highest line's Grüneisen parameter by 3% or less in 18, and by 10 and 14% in the other two.", "The k-points can move a metal's low modes far: in our tests a denser mesh raised one by half in one metal, and made a large imaginary one real in another."], "caution": "Some of these results are doubtful; see the notes after them.", "values": {"highest_mode_slope_cm-1_per_GPa": 5.6, "highest_mode_gruneisen_parameter": 0.98, "least_gruneisen_parameter_of_modes_from_50_cm-1": 0.88, "modes": [{"frequency_cm-1": 138, "symmetry": "Eg", "allowed_in": "Raman", "gruneisen_parameter": 1.9, "slope_cm-1_per_GPa": 3.9, "kinetic_energy_and_motion": "Si 55%, Al 45%"}, {"frequency_cm-1": 159, "symmetry": "Eu", "allowed_in": "infrared", "gruneisen_parameter": 4.2, "slope_cm-1_per_GPa": 9.8, "kinetic_energy_and_motion": "Mg 82%"}, {"frequency_cm-1": 212, "symmetry": "A2u", "allowed_in": "infrared", "gruneisen_parameter": 2.61, "slope_cm-1_per_GPa": 8.2, "kinetic_energy_and_motion": "Mg 77%, Si 22%"}, {"frequency_cm-1": 237, "symmetry": "A1g", "allowed_in": "Raman", "gruneisen_parameter": 1.36, "slope_cm-1_per_GPa": 4.8, "kinetic_energy_and_motion": "Al 85%, Si 15%"}, {"frequency_cm-1": 310, "symmetry": "A1g", "allowed_in": "Raman", "gruneisen_parameter": 1.19, "slope_cm-1_per_GPa": 5.5, "kinetic_energy_and_motion": "Si 85%, Al 15%; stretches Al–Si"}, {"frequency_cm-1": 344, "symmetry": "A2u", "allowed_in": "infrared", "gruneisen_parameter": 0.91, "slope_cm-1_per_GPa": 4.7, "kinetic_energy_and_motion": "Al 59%, Si 36%; stretches Al–Si"}, {"frequency_cm-1": 384, "symmetry": "Eu", "allowed_in": "infrared", "gruneisen_parameter": 0.88, "slope_cm-1_per_GPa": 5.0, "kinetic_energy_and_motion": "Si 51%, Al 49%; stretches Al–Si"}, {"frequency_cm-1": 388, "symmetry": "Eg", "allowed_in": "Raman", "gruneisen_parameter": 0.98, "slope_cm-1_per_GPa": 5.6, "kinetic_energy_and_motion": "Al 55%, Si 45%; stretches Al–Si"}], "bulk_modulus_GPa": 68, "percent_change_of_axes_for_1_percent_of_volume": {"a": 0.25, "c": 0.49}}, "structure": {"cell": {"a": 4.065, "c": 6.668}, "sites": [["Mg", "1a", 0, 0, 0], ["Al", "2d", "1/3", "2/3", 0.3661], ["Si", "2d", "1/3", "2/3", 0.7543]], "relaxed_in": "r²SCAN", "starting_structure": "a calculated one from the Materials Project"}, "ground_state": {"method": "r²SCAN", "program": "dft", "energy_above_hull_meV_per_atom": 38, "magnetic_order": "none"}, "notes_on_the_results": {"notes": ["If it's really a metal, free electrons largely hide the infrared lines.", "A separate calculation of its harmonic spectrum, by frozen waves, found no imaginary mode at its own wavevectors."]}, "run_times": {"this_property": ["r²SCAN relaxation in a fixed cell, 5 runs (5 atoms, 1,125 k-points): from 6 s (1 step) to 10 s (4 steps) on 16 vCPUs (AMD EPYC), summing to 39 s.", "r²SCAN DFPT Γ-point phonons with their ground state, 3 runs (5 atoms, 1,125 k-points): 48 to 57 s each on 16 vCPUs (AMD EPYC), summing to 2.6 min.", "Together these used 51 vCPU-minutes."]}}